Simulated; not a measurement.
{"formula": "VF5", "space_group": "Pnma", "property": "spin–orbit splittings at the band edges", "method": {"name": "r²SCAN with spin–orbit coupling", "program": "dft", "known_error": "In our tests on 11 semiconductors with no atom heavier than tellurium, r²SCAN's split-off energies were typically 5% under the measured ones (in Carrier and Wei, arXiv:cond-mat/0403409), while its gaps are usually too narrow, and its spin splittings have had only one test against measurement (Sakano et al., arXiv:1205.3005)."}, "notes": ["The bands, and so the gap, were made self-consistent with spin–orbit coupling, with no atom moved.", "The crystal has an inversion, which with time reversal keeps every level twofold, so no band's spins are split.", "Coordinates of k are in the reciprocal axes of the conventional cell.", "The remaining notes are on the crystal's structure and ground state.", "The gap of a halide in r²SCAN+rVV10 is typically 25 to 35% too narrow, by our tests."], "values": {"r²SCAN_gap_without_the_coupling_eV": 3.27, "r²SCAN_gap_with_the_coupling_eV": 3.27, "valence_top_at": "near k = (0, 0.25, 0)", "conduction_bottom_at": "Γ", "valence_spin_splitting_meV": 0, "valence_spin_splitting_coefficient_α_eV_Å": 0, "conduction_spin_splitting_meV": 0, "conduction_spin_splitting_coefficient_α_eV_Å": 0}, "structure": {"cell": {"a": 7.327, "b": 5.378, "c": 15.786}, "sites": [["V", "4c", 0.045, 0.25, 0.1419], ["V", "4c", 0.1016, 0.25, 0.6206], ["F", "4c", 0.0152, 0.25, 0.7223], ["F", "4c", 0.0244, 0.25, 0.2509], ["F", "4c", 0.1507, 0.25, 0.0439], ["F", "4c", 0.2578, 0.25, 0.538], ["F", "8d", 0.0307, 0.5141, 0.4167], ["F", "8d", 0.1035, 0.5144, 0.8777], ["F", "8d", 0.233, 0.5007, 0.1686]], "relaxed_in": "r²SCAN+rVV10", "starting_structure": "a measured one from the Crystallography Open Database"}, "ground_state": {"method": "r²SCAN+rVV10", "program": "dft", "energy_above_hull_meV_per_atom": 0, "magnetic_order": "none"}, "notes_on_the_results": {"notes": ["Without the coupling, neither edge is a threefold level that lies clear of the other bands, so no split-off energy is given.", "The remaining notes are on the crystal's structure and ground state.", "Its volume ends 9% smaller than in the measured structure from which it began. The calculation leaves out thermal and zero-point expansion."]}, "run_times": {"this_property": ["r²SCAN single point (48 atoms, 18 k-points): 25 s on 4 vCPUs (AMD EPYC).", "r²SCAN single point (48 atoms, 64 k-points): 28 s on 16 vCPUs (AMD EPYC).", "r²SCAN single point with band energies, 2 runs (48 atoms, 18 k-points): 11 s (bands at 11 k-points) and 23 s (bands at 49 k-points) on 16 vCPUs (AMD EPYC).", "r²SCAN+SOC single point with band energies (48 atoms, 18 k-points, with a search for the band edges over many further k-points): 61 s on 16 vCPUs (AMD EPYC).", "Together these used 34 vCPU-minutes."]}}